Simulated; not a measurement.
{"formula": "CaBi2ScO6", "space_group": "R3", "property": "orbital make-up of the electronic states", "method": {"name": "r²SCAN, with Löwdin's projections of the states", "program": "our DFT code", "known_error": "In our tests on 61 crystals, our DFT code and VASP agreed within 0.05 eV on a centre and 1 point on a share nine times in ten, but another choice of orbitals often changes a share by 10 to 60% of itself, and typically moves a centre by 0.1 eV, or by 0.3 for an early metal's d and 0.7 for a metal's p."}, "notes": ["Our DFT code projects the states on free atoms' orbitals, made orthogonal by Löwdin's method, and our own script averages over energy, so counts and shares are approximate.", "A shell's centre is the mean energy of the middle 80% of its filled states, over all its element's atoms, and its marks are the means around their 10% and 90% points. Its count includes its share of the bonds, so a formally empty shell has one too.", "What a shell has below the lowest energy that is counted, as in the 2s bands of N, O and F, is left out, so its count can be short.", "Energies are from the valence-band top, and states are counted down to −12 eV, or −17 for Bi 6s. A shell may have gaps between its marks, so its centre is a mean and needn't be a level. Weight in a distant band can pull a mark far out, and the centre too.", "The shares of the highest filled and the lowest empty state are means over any states that are degenerate with them. Those within 0.3 eV can differ, since a flatter band nearby can outweigh that state.", "The rest of the states lies in shells that aren't named, such as most elements' outer s, or in no orbital, as between the atoms. Most metals' empty p shells aren't projected on, so their neighbours' counts and shares take in part of that weight.", "The empty d shell of Ca is projected on for the shares, and not for the counts.", "The d shells of Ca and Sc are wide enough to take in part of the neighbours' states, so their weight in the filled states can be too high.", "These states are calculated without spin–orbit coupling, which would split Bi 6p.", "The remaining notes are on the crystal's structure and ground state.", "r²SCAN can choose the wrong magnetic order, or give one to a crystal that really has none."], "caution": "The crystal's structure or ground state is in some doubt; see the notes after the results.", "values": {"filled_shells": {"Bi 6s": {"electrons_per_atom": 1.6, "centre_eV": -8.72, "lower_mark_eV": -10.4, "upper_mark_eV": -0.8}, "Bi 6p": {"electrons_per_atom": 1.3, "centre_eV": -4.23, "lower_mark_eV": -5.2, "upper_mark_eV": -2.6}, "Sc 3d": {"electrons_per_atom": 1.2, "centre_eV": -3.17, "lower_mark_eV": -5.2, "upper_mark_eV": -1.6}, "O 2p": {"electrons_per_atom": 5.0, "centre_eV": -2.8, "lower_mark_eV": -4.9, "upper_mark_eV": -1.4}}, "shares_within_0.3_eV_of_the_valence_band_top_percent": {"O 2p": 68, "Bi 6s": 22, "Bi 6p": 3, "Sc 3d": 3, "Ca 3d": 1, "the rest": 3}, "shares_within_0.3_eV_of_the_conduction_band_bottom_percent": {"O 2p": 65, "Bi 6s": 22, "Bi 6p": 4, "Sc 3d": 4, "Ca 3d": 1, "the rest": 4}, "shares_of_the_highest_filled_state_percent": {"O 2p": 65, "Bi 6s": 21, "Bi 6p": 6, "Sc 3d": 3, "Ca 3d": 1, "the rest": 4}, "shares_of_the_lowest_empty_state_percent": {"O 2p": 63, "Bi 6s": 19, "Bi 6p": 5, "Sc 3d": 5, "the rest": 7}, "other_spins_edge_below_the_valence_band_top_eV": 0.25, "other_spins_edge_above_the_conduction_band_bottom_eV": 3.34, "top_and_bottom_have_opposite_spins": true}, "structure": {"cell": {"a": 5.776, "c": 15.01}, "sites": [["Ca", "3a", 0, 0, 0], ["Bi", "3a", 0, 0, 0.2144], ["Bi", "3a", 0, 0, 0.7213], ["Sc", "3a", 0, 0, 0.5074], ["O", "9b", 0.0183, 0.3995, 0.7809], ["O", "9b", 0.0582, 0.6715, 0.2748]], "relaxed_in": "r²SCAN", "starting_structure": "a calculated one from the Alexandria database"}, "ground_state": {"method": "r²SCAN", "program": "our DFT code", "energy_above_hull_meV_per_atom": 92, "magnetic_order": "ferromagnetic", "kind_of_order_is_decided_in_this_method": false}, "notes_on_the_results": {"notes": ["The remaining notes are on the crystal's structure and ground state.", "The magnetic order is undecided, since the lowest states are too close to rank with confidence.", "The gap depends on the order: in r²SCAN and on the same k-points, another state, with opposed spins and no net moment, has a gap that is 0.26 eV wider.", "In r²SCAN, a gap as narrow as this crystal's is often half the real one, or less.", "By the formula's charges, its Bi has a partly filled s shell, so in the real crystal those ions may split into two valences, and have no moments. In our tests the lowest forms of BaBiO₃, SrBiO₃ and BiO₂ had two Bi sites and no moments."]}, "run_times": {"this_property": ["Our DFT code, r²SCAN single point with density of states, 2 runs (10 atoms, 6×6×6 k-mesh, 12×12×12 k-mesh for the density of states, spin-polarised): 47 to 54 s each on 16 vCPUs (AMD EPYC).", "Of these, the runs added for the analysis of the shells (methods run: r²SCAN) used 14 vCPU-minutes.", "Of these, the runs added for the analysis of the band edges (methods run: r²SCAN) used 13 vCPU-minutes.", "A calculation may also rest on runs that weren't added for it."]}}